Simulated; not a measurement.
{"formula": "Ba2InCrTe5", "space_group": "Cmc2_1", "property": "band gap", "method": {"name": "HSE06, without phonons or spin–orbit coupling", "program": "dft", "known_error": "In our tests on 44 magnetic insulators of 3d metals, HSE06 missed the measured gap, mostly an edge of absorption, by 0.7 eV on average, and was usually too wide."}, "notes": ["Whether the gap is direct is judged in the zone of the magnetic cell, which is twice as large as the crystal's primitive cell and folds its bands.", "HSE06 can open a false gap in a magnetic chalcogenide, pnictide or intermetallic compound of V, Cr, Fe, Co or Ni that is really a metal, or make a real gap far too wide: in one of our tests three times the measured one.", "HSE06 with spin–orbit coupling isn't set up here for magnets.", "Spin–orbit coupling, which is left out, may change this gap.", "The remaining notes are on the crystal's structure and ground state.", "r²SCAN+rVV10 can choose the wrong magnetic order, or give one to a crystal that really has none."], "caution": "The crystal's structure or ground state is in some doubt; see the notes after the results.", "structure": {"cell": {"a": 4.43, "b": 20.129, "c": 13.869}, "sites": [["Ba", "4a", 0, 0.1203, 0], ["Ba", "4a", 0, 0.1341, 0.3749], ["In", "4a", 0, 0.4397, 0.2501], ["Cr", "4a", 0, 0.2082, 0.6642], ["Te", "4a", 0, 0.0633, 0.6285], ["Te", "4a", 0, 0.2875, 0.0364], ["Te", "4a", 0, 0.3028, 0.301], ["Te", "4a", 0, 0.3459, 0.6835], ["Te", "4a", 0, 0.4956, 0.9212]], "relaxed_in": "r²SCAN+rVV10", "starting_structure": "a calculated one from the Alexandria database"}, "values": {"band_gap_eV": 0.57, "gap_type": "indirect", "least_direct_gap_eV": 0.94, "band_gap_with_spin_orbit_eV": null}, "ground_state": {"method": "r²SCAN+rVV10", "program": "dft", "energy_above_hull_meV_per_atom": 62, "band_gap_eV": 0.33, "band_gap_with_spin_orbit_eV": 0.18, "magnetic_order": "antiferromagnetic"}, "notes_on_the_results": {"notes": ["The remaining notes are on the crystal's structure and ground state.", "The ground state's band edges weren't searched for again with spin–orbit coupling, so its gap with that may be too wide."]}, "run_times": {"this_property": ["HSE06 single point with band energies, 2 runs (36 atoms, 4 k-points, bands at 8 k-points, spin-polarised): 3.2 to 3.8 min each on 32 vCPUs (AMD EPYC).", "PBEsol+U single point, 6 runs (36 atoms, 4 k-points, spin-polarised): 33 to 57 s each on 4 vCPUs (AMD EPYC), summing to 4.8 min.", "PBEsol+U search for the lowest filling of the orbitals (36 atoms, 4 k-points, spin-polarised, light settings): 2.0 min on 4 vCPUs (AMD EPYC).", "Together these used 4.2 vCPU-hours."]}}